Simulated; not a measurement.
{"formula": "Fe3Al2Si4", "space_group": "Cmcm", "property": "relaxed structure and ground state", "method": {"name": "vdW-DF3-opt2", "program": "VASP 6.6.1", "in_general": "The crystal is relaxed with density functional theory in VASP, a plane-wave PAW code, using vdW-DF3-opt2, a nonlocal van der Waals functional, with spin. DFT starts from a learned potential's guess (PET-MAD or PET-OMat) where that lies near the starting structure, and from the starting structure too where the guess goes far. A few collinear magnetic orders are tried wherever a moment survives, and the relaxation keeps the starting symmetry unless such an order lowers it. All this is at 0 K, for perfectly ordered crystals, without zero-point energy, spin–orbit coupling or a Hubbard U. VASP gives the energies, forces and stresses, and our own optimiser moves the atoms and the cell, with the stress corrected for the finite cutoff."}, "structure": {"cell": {"a": 3.638, "b": 12.175, "c": 10.044}, "sites": [["Fe", "4c", 0, 0.1469, 0.25], ["Fe", "8f", 0, 0.3502, 0.1256], ["Al", "8f", 0, 0.443, 0.6092], ["Si", "4c", 0, 0.7587, 0.25], ["Si", "4c", 0, 0.9541, 0.25], ["Si", "8f", 0, 0.1801, 0.0137]], "relaxed_in": "vdW-DF3-opt2", "starting_structure": "a measured one from the Crystallography Open Database", "before_relaxation": {"space_group": "Cmcm", "cell": {"a": 3.669, "b": 12.385, "c": 10.147}, "sites": [["Fe", "4c", 0, 0.1472, 0.25], ["Fe", "8f", 0, 0.351, 0.1254], ["Al", "8f", 0, 0.4425, 0.6086], ["Si", "4c", 0, 0.7604, 0.25], ["Si", "4c", 0, 0.9552, 0.25], ["Si", "8f", 0, 0.1809, 0.015]]}}, "values": {"volume_Å3_per_atom": 12.36, "density_g_per_cm3": 4.98, "formation_energy_eV_per_atom": -0.443, "band_gap_eV": 0.0, "magnetic_order": "none"}, "measured": ["Measured at 293 K: a = 3.669 Å, b = 12.385 Å and c = 10.147 Å (Yanson et al., Acta Crystallographica C, 1996; COD 2005762). The relaxed volume is 3.5% smaller. In the measured cell, the relaxed fractional coordinates put every atom within 0.03 Å of its measured place."], "notes_on_the_results": {"notes": ["Relaxed Fe₃Al₂Si₄: space group Cmcm, 18 atoms in the primitive cell, 12.36 Å³ per atom, 4.98 g/cm³", "Neighbours: Fe1 has 5 Si (2 at 2.27, 1 at 2.35 and 2 at 2.41 Å), 4 Al at 2.55 Å and 2 Fe at 2.77 Å. Fe2 has 7 Si at 2.32 to 2.54 Å, 2 Fe at 2.50 and 2.77 Å and 2 Al at 2.52 and 2.61 Å. Al has 4 Fe (1 at 2.52, 2 at 2.55 and 1 at 2.61 Å), 5 Si (2 at 2.54, 2 at 2.62 and 1 at 2.83 Å) and 2 Al at 2.60 and 2.83 Å. Si1 has 6 Fe (2 at 2.27 and 4 at 2.47 Å), 3 Si (1 at 2.38 and 2 at 2.75 Å) and 2 Al at 2.83 Å. Si2 has 5 Fe (1 at 2.35 and 4 at 2.54 Å), 1 Si at 2.38 Å and 4 Al at 2.62 Å. Si3 has 4 Fe (2 at 2.32, 1 at 2.36 and 1 at 2.41 Å), 3 Si (2 at 2.51 and 1 at 2.75 Å) and 2 Al at 2.54 Å.", "Formation energy: −0.443 eV per atom, from ferromagnetic bcc Fe (space group Im-3m), fcc Al (space group Fm-3m) and Si (space group Fd-3m).", "Magnetism: no moments. No lower state came from starting with parallel or opposed spins.", "Band gap (vdW-DF3-opt2): none, so it is a metal. Its electrons could fill whole bands, but these overlap the next by at least 1.44 eV. The density of states at the Fermi level, averaged over about 0.1 eV, is 0.24 per eV per atom."]}, "run_times": {"this_calculation": ["VASP, vdW-DF3-opt2 single point, 20 runs: from 70 s (18 atoms, 108 k-points, light settings) to 13 min (36 atoms, 72 k-points, spin-polarised, light settings) on 32 vCPUs, summing to 74 min.", "The learned potential PET-OMat, finite-difference Hessian to precondition DFT's relaxation (18 atoms): 13 s on 4 vCPUs (AMD EPYC).", "VASP, vdW-DF3-opt2 relaxation (18 atoms, 96 k-points, 4 steps): 4.8 min on 32 vCPUs (AMD EPYC).", "VASP, vdW-DF3-opt2 single point with band energies (18 atoms, 192 k-points, bands at 131 k-points): 5.2 min on 32 vCPUs (AMD EPYC).", "Together these used 45 vCPU-hours."]}}